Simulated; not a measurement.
{"formula": "C6H6N2OS2", "space_group": "P2_1", "property": "relaxed structure and formation energy", "method": {"name": "r²SCAN+rVV10", "program": "dft", "known_error": "On molecular and organic crystals with hydrogen in our tests, none with a Hubbard U, it put 14 formation energies 0.1 eV per atom below their measured enthalpies, and made volumes 5% too small, on average. Its competing phases and elements may have used any of our builds. Put on one zero, their energies agreed within 0.13 meV per atom in nine of ten, but about one magnetic run in fifty ended in another state."}, "notes": ["The hull is built from a list of measured and predicted phases of these elements, in the same method. Most of those were relaxed by a learned potential and then loosely by DFT, which in a few left the potential's cell as it was.", "The formation energy leaves out zero-point energy, which matters with so much hydrogen, and in our tests those of compounds rich in N–H bonds lay 0.06 to 0.19 eV per atom below their measured enthalpies.", "The cohesive energy is relative to free atoms, and not to free molecules.", "An organic compound can lie far above the hull and still keep, since its bonds change only over high barriers.", "The groups are judged by their atoms' distances, and leave out bonds to metals.", "A label such as C1 counts that element's sites, in the structure's order.", "The formation energy is relative to graphite, H₂ molecules, O₂ molecules, N₂ molecules and orthorhombic S₈.", "Our list of phases has no other structure of this formula, so none was compared."], "caution": "Some of these results are doubtful; see the notes after them.", "structure": {"cell": {"a": 9.008, "b": 4.686, "c": 10.003, "beta": 116.41}, "sites": [["C", "2a", 0.0737, 0, 0.2836], ["C", "2a", 0.1101, 0.9271, 0.4289], ["C", "2a", 0.1596, 0.8737, 0.2111], ["C", "2a", 0.2316, 0.7253, 0.5071], ["C", "2a", 0.2817, 0.6679, 0.2909], ["C", "2a", 0.3164, 0.5957, 0.4372], ["H", "2a", 0.0208, 0.6585, 0.7757], ["H", "2a", 0.0427, 0.03, 0.4824], ["H", "2a", 0.0502, 0.1238, 0.0269], ["H", "2a", 0.2049, 0.9112, 0.0277], ["H", "2a", 0.2608, 0.6709, 0.6213], ["H", "2a", 0.4111, 0.4375, 0.4958], ["O", "2a", 0.3157, 0.9185, 0.8849], ["N", "2a", 0.1185, 0.9423, 0.0652], ["N", "2a", 0.4721, 0.2363, 0.7796], ["S", "2a", 0.3322, 0.2005, 0.826], ["S", "2a", 0.3903, 0.4882, 0.207]], "relaxed_in": "r²SCAN+rVV10", "before_relaxation": {"source": "a measured one from the Crystallography Open Database", "space_group": "P2_1", "cell": {"a": 9.106, "b": 4.738, "c": 10.307, "beta": 115.68}, "sites": [["C", "2a", 0.0743, 0, 0.2775], ["C", "2a", 0.1092, 0.9306, 0.4188], ["C", "2a", 0.1616, 0.8742, 0.2091], ["C", "2a", 0.2283, 0.7363, 0.4947], ["C", "2a", 0.2825, 0.6784, 0.2873], ["C", "2a", 0.315, 0.6093, 0.4295], ["H", "2a", 0.002, 0.6558, 0.77], ["H", "2a", 0.044, 0.0348, 0.461], ["H", "2a", 0.055, 0.0978, 0.029], ["H", "2a", 0.198, 0.9098, 0.04], ["H", "2a", 0.254, 0.6968, 0.591], ["H", "2a", 0.397, 0.4448, 0.481], ["O", "2a", 0.3188, 0.94, 0.8815], ["N", "2a", 0.1224, 0.9394, 0.0663], ["N", "2a", 0.4722, 0.2523, 0.7799], ["S", "2a", 0.3351, 0.2137, 0.8261], ["S", "2a", 0.3937, 0.5006, 0.2073]]}}, "values": {"formation_energy_eV_per_atom": -0.066, "energy_above_hull_meV_per_atom": 271, "cohesive_energy_eV_per_atom": 4.7, "band_gap_eV": 1.92, "gap_is_direct": false, "least_direct_gap_eV": 1.93, "density_g_per_cm3": 1.64, "volume_Å3_per_atom": 11.12, "magnetic_order": "none", "covalent_groups_of_non_metals_per_formula_unit": {"C6H6N2OS2": 1}, "dimensions_of_bonding": 0, "is_polar": true, "nearest_neighbours_Å": {"H–N": 1.01, "C–H": 1.08, "C–C": 1.38, "C–N": 1.38, "O–S": 1.48, "N–S": 1.53}, "neighbours": {"C1, C2, C4 and C6": "1 H at 1.08 to 1.09 Å and 2 C at 1.38 to 1.40 Å (C–C–C 119 to 121°)", "C3": "1 N at 1.38 Å and 2 C at 1.40 and 1.41 Å", "C5": "2 C at 1.40 and 1.41 Å (121° apart) and 1 S at 1.76 Å", "H1, H2, H5 and H6": "1 C at 1.08 to 1.09 Å", "H3": "1 N at 1.02 Å, facing 1 N at 2.04 Å (N–H···N 171°)", "H4": "1 N at 1.01 Å, facing 1 O at 2.08 Å (N–H···O 159°)", "O": "1 S at 1.48 Å", "N1": "2 H at 1.01 and 1.02 Å (115° apart) and 1 C at 1.38 Å", "N2": "2 S at 1.53 and 1.66 Å (126° apart)", "S1": "1 O at 1.48 Å and 1 N at 1.53 Å (O–S–N 117°)", "S2": "1 N at 1.66 Å and 1 C at 1.76 Å (N–S–C 100°)"}, "lowest_mixture_of_other_formulas": [{"formula": "(NH4)2S5", "space_group": "P2_1/c", "share_of_atoms": 0.347, "formation_energy_eV_per_atom": -0.3, "structure_is_from": "the Materials Project"}, {"formula": "C", "share_of_atoms": 0.328}, {"formula": "NH4CH2O2N", "space_group": "Ibam", "share_of_atoms": 0.277, "formation_energy_eV_per_atom": -0.731, "structure_is_from": "the Materials Project"}, {"formula": "(NH4)2SO4", "space_group": "Pna2_1", "share_of_atoms": 0.032, "formation_energy_eV_per_atom": -0.92, "structure_is_from": "the Materials Project"}, {"formula": "N2", "space_group": "P4_2/mnm", "share_of_atoms": 0.017, "formation_energy_eV_per_atom": -0.047, "structure_is_from": "the Materials Project"}], "energy_above_that_mixture_meV_per_atom": 271}, "measured": ["Measured at 203 K: a = 9.106 Å, b = 4.738 Å, c = 10.307 Å and β = 115.68° (Inorganic Chemistry, 2011; COD 4324788). The relaxed volume is 5.6% smaller. In the measured cell, the relaxed fractional coordinates put every atom but H within 0.12 Å of its measured place, and every H within 0.31 Å. A measured place of H is often rough, above all where it was found with X-rays, which hardly see H and put it too near the atom that it is bonded to. One S atom's nearest O in the measured crystal lies at 1.45 Å, and in the relaxed one those two lie 1.48 Å apart. Either the calculation or the measurement may be at fault, since published coordinates are often much less sure than the cell.", "Measured: volume 11.79 Å³/atom (203 K, diffraction)."], "notes_on_the_results": {"notes": ["DFT reaches this structure both by itself and after a learned potential has taken the relaxation's first steps. No distortion of lower symmetry was looked for, except any that an order of spins or orbitals brings, so the crystal may be unstable against one.", "Its volume ends 6% smaller than in the measured structure from which it began. The calculation leaves out thermal and zero-point expansion.", "The strongest bonds, judged by their lengths, form separate C₆H₆ON₂S₂ groups, and the shortest contact between those is H–N at 2.04 Å. Between atoms other than H it is O–N at 3.04 Å.", "The relaxed crystal is itself among the listed phases, and the Materials Project or the COD lists a sample in its space group.", "No moments survive from a start with parallel spins.", "The band gap is indirect, from a point near k = (0.18, 0, −0.51) to the zone-boundary point k = (0.5, 0, 0). The least direct gap lies at a point near k = (0.31, 0, −0.59). Here k is in the reciprocal axes of the conventional cell.", "In our tests on crystals of molecules, so narrow a gap in r²SCAN+rVV10 was typically 25 to 40% narrower than HSE06's, which may itself be too narrow."]}, "run_times": {"relaxation_and_ground_state": ["The learned potential PET-MAD, first guess at the structure, which DFT may not use (34 atoms): 23 s on 4 vCPUs (AMD EPYC).", "r²SCAN+rVV10 single point, 2 runs (34 atoms, 32 k-points, spin-polarised): 10 to 11 s each on 16 vCPUs (AMD EPYC).", "r²SCAN+rVV10 relaxation, 4 runs (34 atoms): from 10 s (24 k-points, 8 steps) to 23 s (32 k-points, 15 steps) on 16 vCPUs (AMD EPYC), summing to 63 s.", "r²SCAN+rVV10 single point with band energies, 3 runs (34 atoms, 32 k-points): from 8 s (bands at 10 k-points) to 26 s (bands at 69 k-points) on 16 vCPUs (AMD EPYC), summing to 43 s.", "Together these used 35 vCPU-minutes."]}}